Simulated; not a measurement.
{"formula": "C7H12O2", "space_group": "P2_1", "property": "relaxed structure and formation energy", "method": {"name": "r²SCAN+rVV10", "program": "dft", "known_error": "On molecular and organic crystals with hydrogen in our tests, none with a Hubbard U, it put 14 formation energies 0.1 eV per atom below their measured enthalpies, and made volumes 5% too small, on average. Its competing phases and elements may have used any of our builds. Put on one zero, their energies agreed within 0.13 meV per atom in nine of ten, but about one magnetic run in fifty ended in another state."}, "notes": ["The hull is built from a list of measured and predicted phases of these elements, in the same method. Most of those were relaxed by a learned potential and then loosely by DFT, which in a few left the potential's cell as it was.", "The formation energy leaves out zero-point energy, which matters with so much hydrogen.", "The cohesive energy is relative to free atoms, and not to free molecules.", "An organic compound can lie far above the hull and still keep, since its bonds change only over high barriers.", "The groups are judged by their atoms' distances, and leave out bonds to metals.", "A label such as C1 counts that element's sites, in the structure's order.", "The formation energy is relative to graphite, H₂ molecules and O₂ molecules.", "Our list of phases has no other structure of this formula, so none was compared.", "In a crystal of molecules, the gap in r²SCAN+rVV10 was typically 35 to 45% narrower than by G₀W₀ in our tests."], "structure": {"cell": {"a": 6.585, "b": 7.347, "c": 7.479, "beta": 110.4}, "sites": [["C", "2a", 0.0175, 0, 0.0352], ["C", "2a", 0.0701, 0.4715, 0.3124], ["C", "2a", 0.0934, 0.1032, 0.6587], ["C", "2a", 0.246, 0.9414, 0.0684], ["C", "2a", 0.2856, 0.4807, 0.4743], ["C", "2a", 0.3279, 0.0673, 0.7832], ["C", "2a", 0.3744, 0.0808, 0.9969], ["H", "2a", 0.0077, 0.3322, 0.2942], ["H", "2a", 0.0443, 0.2417, 0.6799], ["H", "2a", 0.079, 0.0918, 0.5088], ["H", "2a", 0.2453, 0.8099, -0.0006], ["H", "2a", 0.2634, 0.4481, 0.6084], ["H", "2a", 0.3203, 0.9219, 0.2219], ["H", "2a", 0.3525, 0.6182, 0.4855], ["H", "2a", 0.3407, 0.2189, 0.035], ["H", "2a", 0.3732, 0.9304, 0.7518], ["H", "2a", 0.4014, 0.3859, 0.4508], ["H", "2a", 0.434, 0.1612, 0.7439], ["H", "2a", 0.4529, 0.556, 0.9281], ["O", "2a", 0.0469, 0.5378, 0.835], ["O", "2a", 0.1238, 0.5167, 0.1428]], "relaxed_in": "r²SCAN+rVV10", "before_relaxation": {"source": "a measured one from the Crystallography Open Database", "space_group": "P2_1", "cell": {"a": 6.757, "b": 7.577, "c": 7.586, "beta": 110.95}, "sites": [["C", "2a", 0.0246, 0, 0.039], ["C", "2a", 0.0659, 0.4736, 0.3052], ["C", "2a", 0.0934, 0.0999, 0.6659], ["C", "2a", 0.2466, 0.94, 0.0703], ["C", "2a", 0.2785, 0.4832, 0.4652], ["C", "2a", 0.3241, 0.0623, 0.788], ["C", "2a", 0.3726, 0.0739, 0.9997], ["H", "2a", 0.0098, 0.3503, 0.2938], ["H", "2a", 0.0577, 0.2212, 0.6929], ["H", "2a", 0.0795, 0.0958, 0.5315], ["H", "2a", 0.2406, 0.8262, 0.0042], ["H", "2a", 0.2615, 0.4494, 0.5837], ["H", "2a", 0.3222, 0.9193, 0.2069], ["H", "2a", 0.3333, 0.604, 0.4759], ["H", "2a", 0.3397, 0.1946, 0.0311], ["H", "2a", 0.3611, 0.9424, 0.7579], ["H", "2a", 0.3783, 0.4025, 0.4396], ["H", "2a", 0.4159, 0.1472, 0.7539], ["H", "2a", 0.474, 0.5534, 0.9331], ["O", "2a", 0.0355, 0.5367, 0.8333], ["O", "2a", 0.1157, 0.5178, 0.1376]]}}, "values": {"formation_energy_eV_per_atom": -0.319, "energy_above_hull_meV_per_atom": 109, "cohesive_energy_eV_per_atom": 4.49, "band_gap_eV": 5.32, "gap_is_direct": true, "least_direct_gap_eV": 5.32, "density_g_per_cm3": 1.26, "volume_Å3_per_atom": 8.07, "magnetic_order": "none", "covalent_groups_of_non_metals_per_formula_unit": {"C7H12O2": 1}, "dimensions_of_bonding": 0, "is_polar": true, "nearest_neighbours_Å": {"C–H": 1.09, "C–O": 1.22}, "neighbours": {"C1": "2 O at 1.22 and 1.34 Å (117° apart) and 1 C at 1.50 Å", "C2": "1 H at 1.09 Å, 1 O at 1.47 Å and 2 C at 1.51 and 1.52 Å", "C3, C4, C6 and C7": "2 H at 1.09 to 1.10 Å (106 to 108° apart) and 2 C at 1.50 to 1.54 Å (C–C–C 113 to 115°)", "C5": "3 H at 1.09 Å and 1 C at 1.51 Å", "H1, H2, H3, H4, H5, H6, H7, H8, H9, H10, H11 and H12": "1 C at 1.09 to 1.10 Å", "O1": "1 C at 1.22 Å", "O2": "2 C at 1.34 and 1.47 Å (123° apart)"}, "lowest_mixture_of_other_formulas": [{"formula": "CH4", "space_group": "I-43m", "share_of_atoms": 0.476, "formation_energy_eV_per_atom": -0.258, "structure_is_from": "the Materials Project"}, {"formula": "H2O", "space_group": "R-3", "share_of_atoms": 0.286, "formation_energy_eV_per_atom": -1.067, "structure_is_from": "the Materials Project"}, {"formula": "C", "share_of_atoms": 0.238}], "energy_above_that_mixture_meV_per_atom": 109}, "measured": ["Measured at 150 K: a = 6.757 Å, b = 7.577 Å, c = 7.586 Å and β = 110.95° (Siegler et al., Acta Crystallographica E, 2008; COD 2217839). The relaxed volume is 6.5% smaller. In the measured cell, the relaxed fractional coordinates put every atom but H within 0.08 Å of its measured place, and every H within 0.21 Å. A measured place of H is often rough, above all where it was found with X-rays, which hardly see H and put it too near the atom that it is bonded to.", "Measured: volume 8.64 Å³/atom (150 K, diffraction)."], "notes_on_the_results": {"notes": ["DFT reaches this structure both by itself and after a learned potential has taken the relaxation's first steps. No distortion of lower symmetry was looked for, except any that an order of spins or orbitals brings, so the crystal may be unstable against one.", "Its volume ends 7% smaller than in the measured structure from which it began. The calculation leaves out thermal and zero-point expansion.", "The strongest bonds, judged by their lengths, form separate C₇H₁₂O₂ groups, and the shortest contact between those is H–H at 2.28 Å. Between atoms other than H it is C–O at 3.32 Å.", "No moments survive from a start with parallel spins.", "The band gap is direct, at the zone-boundary point k = (0.5, 0, 0). The conduction bands are as low at a point near k = (0.27, 0, −0.33), to within 0.01 eV. Here k is in the reciprocal axes of the conventional cell."]}, "run_times": {"relaxation_and_ground_state": ["The learned potential PET-MAD, first guess at the structure, which DFT may not use (42 atoms): 28 s on 4 vCPUs (AMD EPYC).", "r²SCAN+rVV10 single point, 2 runs (42 atoms, 24 k-points, spin-polarised): 11 s each on 16 vCPUs (AMD EPYC).", "r²SCAN+rVV10 relaxation, 4 runs (42 atoms): from 15 s (120 k-points, 2 steps) to 21 s (24 k-points, 13 steps) on 16 vCPUs (AMD EPYC), summing to 71 s.", "r²SCAN+rVV10 single point with band energies, 2 runs (42 atoms, 36 k-points): 9 s (bands at 36 k-points) and 18 s (bands at 77 k-points) on 16 vCPUs (AMD EPYC).", "Together these used 34 vCPU-minutes."]}}